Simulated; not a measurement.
{"formula": "C22H16AgN2O8S8", "space_group": "P-1", "property": "relaxed structure and formation energy", "method": {"name": "r²SCAN+rVV10", "program": "dft", "known_error": "On molecular and organic crystals with hydrogen in our tests, none with a Hubbard U, it put 14 formation energies 0.1 eV per atom below their measured enthalpies, and made volumes 5% too small, on average. Its competing phases and elements may have used any of our builds. Put on one zero, their energies agreed within 0.13 meV per atom in nine of ten, but about one magnetic run in fifty ended in another state."}, "notes": ["The hull is built from a list of measured and predicted phases of these elements, in the same method. Most of those were relaxed by a learned potential and then loosely by DFT, which in a few left the potential's cell as it was.", "In our tests the cohesive energies of 22 transition metals missed by 0.4 eV per atom on average, and a compound carries its elements' errors in proportion.", "The states at the Fermi level are averaged over about 0.1 eV.", "The formation energy leaves out zero-point energy, which matters with so much hydrogen.", "The cohesive energy is relative to free atoms, and not to free molecules.", "An organic compound can lie far above the hull and still keep, since its bonds change only over high barriers.", "The groups are judged by their atoms' distances, and leave out bonds to metals.", "A label such as C1 counts that element's sites, in the structure's order.", "The formation energy is relative to fcc Ag, graphite, O₂ molecules, N₂ molecules, H₂ molecules and orthorhombic S₈.", "Our list of phases has no other structure of this formula, so none was compared."], "structure": {"cell": {"a": 3.944, "b": 10.092, "c": 16.586, "alpha": 96.95, "beta": 91.42, "gamma": 98.38}, "sites": [["Ag", "1a", 0, 0, 0], ["C", "2i", 0.053, 0.8052, 0.9631], ["C", "2i", 0.3646, 0.64, 0.2623], ["C", "2i", 0.3589, 0.1615, 0.3554], ["C", "2i", 0.4047, 0.1191, 0.2169], ["C", "2i", 0.4185, 0.593, 0.124], ["C", "2i", 0.4181, 0.243, 0.7374], ["C", "2i", 0.4297, 0.7204, 0.6446], ["C", "2i", 0.4502, 0.2703, 0.218], ["C", "2i", 0.4792, 0.7441, 0.1248], ["C", "2i", 0.4857, 0.7328, 0.412], ["C", "2i", 0.5001, 0.75, 0.4952], ["O", "2i", 0.2269, 0.0799, 0.2879], ["O", "2i", 0.2358, 0.5577, 0.1953], ["O", "2i", 0.3056, 0.1911, 0.8049], ["O", "2i", 0.3322, 0.665, 0.7119], ["N", "2i", 0.0772, 0.692, 0.9458], ["H", "2i", 0.2045, 0.3077, 0.2222], ["H", "2i", 0.244, 0.0688, 0.1644], ["H", "2i", 0.2375, 0.7849, 0.1275], ["H", "2i", 0.2554, 0.5438, 0.0719], ["H", "2i", 0.3404, 0.4485, 0.8755], ["H", "2i", 0.3488, 0.9183, 0.783], ["H", "2i", 0.385, 0.2288, 0.9285], ["H", "2i", 0.4201, 0.6988, 0.8353], ["S", "2i", 0.2401, 0.5929, 0.356], ["S", "2i", 0.2595, 0.1086, 0.4492], ["S", "2i", 0.2786, 0.6323, 0.5509], ["S", "2i", 0.289, 0.1501, 0.6436]], "relaxed_in": "r²SCAN+rVV10", "before_relaxation": {"source": "a measured one from the Crystallography Open Database", "space_group": "P-1", "cell": {"a": 4.035, "b": 10.234, "c": 16.757, "alpha": 97.51, "beta": 91.1, "gamma": 98.88}, "sites": [["Ag", "1a", 0, 0, 0], ["C", "2i", 0.048, 0.807, 0.965], ["C", "2i", 0.368, 0.6392, 0.2644], ["C", "2i", 0.37, 0.161, 0.356], ["C", "2i", 0.404, 0.117, 0.2191], ["C", "2i", 0.412, 0.59, 0.128], ["C", "2i", 0.424, 0.248, 0.7333], ["C", "2i", 0.431, 0.724, 0.6419], ["C", "2i", 0.466, 0.264, 0.2217], ["C", "2i", 0.48, 0.736, 0.1298], ["C", "2i", 0.488, 0.731, 0.413], ["C", "2i", 0.496, 0.751, 0.4958], ["O", "2i", 0.232, 0.0788, 0.2902], ["O", "2i", 0.232, 0.5549, 0.1997], ["O", "2i", 0.307, 0.1958, 0.8015], ["O", "2i", 0.318, 0.6686, 0.7093], ["N", "2i", 0.082, 0.704, 0.9509], ["H", "2i", 0.2518, 0.2964, 0.2238], ["H", "2i", 0.2703, 0.0759, 0.1711], ["H", "2i", 0.2697, 0.7701, 0.1306], ["H", "2i", 0.2776, 0.5486, 0.0795], ["H", "2i", 0.3803, 0.4453, 0.8752], ["H", "2i", 0.384, 0.9153, 0.7847], ["H", "2i", 0.4144, 0.2415, 0.9195], ["H", "2i", 0.4355, 0.7119, 0.8279], ["S", "2i", 0.2453, 0.593, 0.3584], ["S", "2i", 0.2616, 0.11, 0.45], ["S", "2i", 0.2799, 0.6346, 0.5503], ["S", "2i", 0.2888, 0.1541, 0.6423]]}}, "values": {"formation_energy_eV_per_atom": -0.055, "energy_above_hull_meV_per_atom": 417, "cohesive_energy_eV_per_atom": 4.74, "band_gap_eV": 0.0, "states_at_fermi_level_per_eV_per_atom": 0.06, "unenhanced_sommerfeld_coefficient_mJ_per_K2_per_mol_of_atoms": 0.14, "density_g_per_cm3": 2.05, "volume_Å3_per_atom": 11.36, "magnetic_order": "none", "covalent_groups_of_non_metals_per_formula_unit": {"CN": 2, "C10H8O4S4": 2}, "dimensions_of_bonding": 0, "is_polar": false, "nearest_neighbours_Å": {"C–H": 1.09, "C–N": 1.16, "C–O": 1.34, "C–C": 1.35, "C–S": 1.74, "Ag–C": 2.03}, "neighbours": {"Ag": "2 C at 2.03 Å (180° apart)", "C1": "1 N at 1.16 Å and 1 Ag at 2.03 Å (N–C–Ag 177°)", "C2, C3, C6 and C7": "1 O at 1.34 to 1.35 Å, 1 C at 1.35 Å (O–C–C 124 to 125°) and 1 S at 1.74 Å", "C4, C5, C8 and C9": "2 H at 1.09 Å (110° apart), 1 O at 1.45 Å and 1 C at 1.51 Å (O–C–C 110 to 111°)", "C10 and C11": "1 C at 1.37 Å and 2 S at 1.74 Å", "O1, O2, O3 and O4": "2 C at 1.34 to 1.45 Å (110 to 111° apart)", "N": "1 C at 1.16 Å", "H1, H2, H3, H4, H5, H6, H7 and H8": "1 C at 1.09 Å", "S1, S2, S3 and S4": "2 C at 1.74 Å (94° apart)"}, "shortest_distances_of_other_pairs_Å": {"Ag–Ag": 3.94}, "lowest_mixture_of_other_formulas": [{"formula": "C", "share_of_atoms": 0.386}, {"formula": "(NH4)2SO4", "space_group": "Pna2_1", "share_of_atoms": 0.263, "formation_energy_eV_per_atom": -0.92, "structure_is_from": "the Materials Project"}, {"formula": "H2O", "space_group": "R-3", "share_of_atoms": 0.21, "formation_energy_eV_per_atom": -1.067, "structure_is_from": "the Materials Project"}, {"formula": "S", "share_of_atoms": 0.088}, {"formula": "AgS2", "space_group": "Pa-3", "share_of_atoms": 0.053, "formation_energy_eV_per_atom": -0.093, "structure_is_by_analogy": true}], "energy_above_that_mixture_meV_per_atom": 417}, "measured": ["Measured at an unlisted temperature: a = 4.035 Å, b = 10.234 Å, c = 16.757 Å, α = 97.51°, β = 91.10° and γ = 98.88° (Li et al., Acta Crystallographica B, 1995; COD 2101333). The relaxed volume is 4.4% smaller. In the measured cell, the relaxed fractional coordinates put every atom but H within 0.14 Å of its measured place, and every H within 0.25 Å. A measured place of H is often rough, above all where it was found with X-rays, which hardly see H and put it too near the atom that it is bonded to. One C atom's nearest N in the measured crystal lies at 1.08 Å, and in the relaxed one those two lie 1.16 Å apart. One C atom's nearest C in the measured crystal lies at 1.31 Å, and in the relaxed one those two lie 1.35 Å apart. Either the calculation or the measurement may be at fault, since published coordinates are often much less sure than the cell."], "notes_on_the_results": {"notes": ["DFT reaches this structure both by itself and after a learned potential has taken the relaxation's first steps. No distortion of lower symmetry was looked for, except any that an order of spins or orbitals brings, so the crystal may be unstable against one.", "The strongest bonds, judged by their lengths, form separate C₁₀H₈O₄S₄ and AgC₂N₂ groups, and the shortest contact between those is N–H at 2.31 Å. Between atoms other than H it is O–S at 3.19 Å.", "No lower state came from starting with parallel spins.", "Its Fermi level lies about 0.6 eV above a gap of about 0.6 eV, with 3 electrons between them for every 57 atoms, and about 0.4 eV below a gap of about 1.0 eV, with 1 hole between them for every 57 atoms."]}, "run_times": {"relaxation_and_ground_state": ["The learned potential PET-MAD, first guess at the structure, which DFT may not use (57 atoms): 38 s on 4 vCPUs (AMD EPYC).", "r²SCAN+rVV10 single point, 6 runs (57 atoms): from 19 s (16 k-points, spin-polarised) to 2.4 min (160 k-points, spin-polarised) on 16 vCPUs, summing to 4.8 min.", "r²SCAN+rVV10 relaxation, 5 runs (57 atoms): from 24 s (32 k-points, 5 steps) to 2.7 min (64 k-points, 11 steps) on 16 vCPUs (Intel Xeon), summing to 6.0 min.", "r²SCAN+rVV10 single point with band energies (57 atoms, 72 k-points, bands at 206 k-points): 43 s on 16 vCPUs (Intel Xeon).", "Together these used 3.1 vCPU-hours."]}}